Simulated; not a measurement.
{"formula": "YScSe3", "space_group": "R3", "property": "effective masses", "method": {"name": "r²SCAN+rVV10 without spin–orbit coupling or phonons, as the bare bands' conductivity masses, averaged over each edge's carriers at 300 K", "program": "The DFT code and BoltzTraP2 26.3.1", "known_error": "In our tests against HSE06 with spin–orbit coupling, r²SCAN's mean masses were 8% off for the electrons of 12 semiconductors and 13% off for the holes of nine, which were mostly too light."}, "notes": ["A carrier's mass is the harmonic mean over directions.", "The distance to the next band is the least at one k-point, among the states within 0.1 eV of the edge.", "Coordinates of k are in the reciprocal axes of the conventional cell.", "The remaining notes are on the crystal's structure and ground state.", "The gap in r²SCAN+rVV10 is typically 20 to 30% too narrow, by our tests."], "structure": {"cell": {"a": 6.942, "c": 19.097}, "sites": [["Y", "3a", 0, 0, 0], ["Y", "3a", 0, 0, 0.3099], ["Sc", "3a", 0, 0, 0.4943], ["Sc", "3a", 0, 0, 0.6736], ["Se", "9b", 0.0085, 0.6883, 0.4106], ["Se", "9b", 0.017, 0.3716, 0.2466]], "relaxed_in": "r²SCAN+rVV10", "starting_structure": "a calculated one from the Alexandria database"}, "values": {"electron_mass_mₑ": 1.5, "electron_masses_by_direction_mₑ": {"in the ab plane": 1.1, "along c": 4.5}, "electron_density_of_states_mass_mₑ": 5.7, "effective_density_of_conduction_states_at_300_K_per_cm3": 3.4e+20, "conduction_bottom_at": "near k = (0.33, 0.3, 0.32)", "distance_to_the_next_conduction_band_eV": 0.36, "hole_mass_mₑ": 0.65, "hole_masses_by_direction_mₑ": {"in the ab plane": 1.0, "along c": 0.38}, "hole_density_of_states_mass_mₑ": 0.89, "effective_density_of_valence_states_at_300_K_per_cm3": 2.1e+19, "valence_top_at": "Γ", "distance_to_the_next_valence_band_eV": 0.0}, "ground_state": {"method": "r²SCAN+rVV10", "program": "dft", "energy_above_hull_meV_per_atom": 38, "magnetic_order": "none"}, "run_times": {"this_property": ["r²SCAN+rVV10 single point with band energies, 2 runs (10 atoms, 50 k-points): 9 s (bands at 1 k-point) and 19 s (bands at 40 k-points) on 4 vCPUs (Intel Xeon).", "r²SCAN+rVV10 single point with band energies, 5 runs (10 atoms, 50 k-points): from 15 s (bands at 320 k-points) to 59 s (bands at 272 k-points) on 16 vCPUs, summing to 3.2 min.", "BoltzTraP2, band interpolation and Boltzmann transport (10 atoms, 5 bands, 655 irreducible k-points): 33 s on 4 vCPUs (AMD EPYC).", "Together these used 55 vCPU-minutes."]}}